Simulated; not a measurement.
{"formula": "FeI2", "space_group": "P-3m1", "property": "relaxed structure and ground state", "method": {"name": "PBEsol", "program": "dft", "in_general": "The crystal is relaxed with density functional theory in a plane-wave PAW code, using PBEsol, a GGA functional, with spin. DFT starts from a learned potential's guess (PET-MAD or PET-OMat) where that lies near the starting structure, and from the starting structure too where the guess goes far. A few collinear magnetic orders are tried wherever a moment survives, and the relaxation keeps the starting symmetry unless such an order lowers it. All this is at 0 K, for perfectly ordered crystals, without zero-point energy, spin–orbit coupling, a Hubbard U or long-range dispersion forces.", "caveats": ["The ground state's runs didn't search the filling of the open d or f shell, so a state of lower energy, perhaps with a gap, may have been missed."]}, "caution": "Some of these results are doubtful; see the notes after them.", "values": {"volume_Å3_per_atom": 29.46, "density_g_per_cm3": 5.82, "formation_energy_eV_per_atom": -0.039, "band_gap_eV": 0.0, "magnetic_order": "antiferromagnetic", "net_spin_moment_μB_per_formula_unit": 0.0, "largest_atomic_spin_moment_μB": 3.37}, "structure": {"cell": {"a": 3.902, "c": 6.702}, "sites": [["Fe", "1a", 0, 0, 0], ["I", "2d", "1/3", "2/3", 0.2391]], "relaxed_in": "PBEsol", "starting_structure": "a calculated one from the Materials Project", "before_relaxation": {"space_group": "P-3m1", "cell": {"a": 4.038, "c": 7.041}, "sites": [["Fe", "1a", 0, 0, 0], ["I", "2d", "1/3", "2/3", 0.2272]]}}, "measured": ["Measured at an unlisted temperature: a = 4.040 Å and c = 6.750 Å (Wyckoff, Crystal Structures, volume 1, 1963; COD 9009103). The relaxed volume is 7.4% smaller. Only the cell is compared, since that entry's coordinates are uncertain."], "notes_on_the_results": {"notes": ["Relaxed FeI₂: space group P-3m1, 3 atoms in the primitive cell, 29.46 Å³ per atom, 5.82 g/cm³", "Neighbours: Fe has 6 I at 2.76 Å [FeI₆ octahedron]. I has 3 Fe at 2.76 Å. The shortest Fe–Fe distance is 3.90 Å.", "The strongest bonds, judged by their lengths, form layers, and the shortest contact between those is I–I at 4.16 Å.", "Formation energy: −0.039 eV per atom, from hcp Fe (space group P6_3/mmc, antiferromagnetic in PBEsol, unlike the real metal; PBEsol puts this form 37 meV per atom lower than bcc Fe) and solid I₂ (space group Cmce).", "Magnetism: antiferromagnetic, with no net moment. Spins are parallel out to 3.90 Å, and opposed in all of the Fe–Fe pairs at 6.70 Å and in none at 6.76 Å. The spins form alternating (001) layers, 6.7 Å apart. The moments within atomic spheres, whose radii are about 0.4 of each atom's shortest bond and so grow with it, are Fe ±3.37, I ±0.16 μB.", "This is the lowest state found from 12 collinear starts. On the structure relaxed from parallel spins, rougher runs with fewer k-points give the states these energies in meV per Fe, by the share of Fe–Fe pairs that are opposed: this order (none at 3.90 Å, none at 6.76 Å and all at 6.85 Å), −11.4; none at 3.90 Å, none at 6.76 Å and half at 6.85 Å, −5.8; parallel, 0; 2/3 at 3.90 Å, 2/3 at 6.76 Å and none at 6.85 Å, +42. With each relaxed and with the full k-points, this state lies 12.7 meV per Fe below parallel spins. The list leaves out further states, from +45 up.", "The Fe ions lie on a symmetry axis with their d level partly filled. Uniform strains that split it led to no clearly lower state, but no run started from a Jahn–Teller distortion that alternates from ion to ion. So PBEsol could have missed a gap that needs such a distortion, or an order of the orbitals or charges.", "Band gap (PBEsol): none, so it is a metal. The density of states at the Fermi level, averaged over about 0.1 eV, is 0.78 per eV per atom."]}, "run_times": {"this_calculation": ["PBEsol single point, 20 runs: from 1 s (3 atoms, 243 k-points, light settings) to 40 s (12 atoms, 72 k-points, spin-polarised, light settings) on 4 vCPUs, summing to 4.8 min.", "PBEsol relaxation, 4 runs (3 atoms): from 4 s (288 k-points, 2 steps) to 93 s (405 k-points, spin-polarised, 12 steps) on 4 vCPUs, summing to 2.7 min.", "PBEsol relaxation, 5 runs (spin-polarised): from 19 s (6 atoms, 676 k-points, 5 steps) to 1.8 min (12 atoms, 338 k-points, 6 steps) on 16 vCPUs (AMD EPYC), summing to 4.9 min.", "PBEsol single point with band energies (6 atoms, 676 k-points, bands at 178 k-points, spin-polarised): 11 s on 16 vCPUs (AMD EPYC).", "Together these used 1.9 vCPU-hours."]}}